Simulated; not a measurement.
{"formula": "MoPd", "space_group": "Pmma", "property": "optical response and colour of a metal", "method": {"name": "r²SCAN", "program": "dft", "known_error": "In our tests on 21 metals, its reflectance near 633 nm missed the measured one by 4 percentage points in the median, but by 19 to 28 in copper, TiN and AuAl₂, and in an earlier test by 38 in VN."}, "notes": ["The spectrum is that of independent particles, without local fields or spin–orbit coupling. The free electrons' damping isn't calculated, but taken as 0.1 eV. The transitions between bands are smeared by 0.1 eV, and their lifetimes, which would smooth peaks and dips, are left out.", "A reflectance is a flat surface's at normal incidence, and the colour is that of its mirror reflection in daylight. They and ε are means over polarisations. The film is free-standing and has that mean ε, and the sunlight is AM1.5G. The sphere is far smaller than the wavelength, and a value for a range is a mean over photon energy. The dip is the lowest clear local minimum from 390 to 750 nm, and its place is only rough.", "The lowest plasmon is taken as the first energy at which ε₁ rises through zero with an ε₂ under 2, or under 5 if that zero is sharp. The strongest peak of energy loss can lie far higher. Over 8 eV ε₁ often grazes zero, so the plasmon can be many eV wide, and another zero could have counted. Its energy hasn't been tested against measurement."], "values": {"unscreened_plasma_energy_of_free_electrons_eV": 5.45, "least_unscreened_plasma_energy_over_polarisations_eV": 3.8, "polarisation_of_plasmon_and_onset": "along b", "lowest_plasmon_eV": 10.48, "interband_onset_eV": null, "reflectance_percent": {"450 nm": 59, "550 nm": 61, "633 nm": 61, "650 nm": 62}, "permittivity_at_633_nm": {"ε1": 0.22, "ε2": 33}, "dip_in_reflectance": {"wavelength_nm": 460, "reflectance_percent": 59}, "interband_ε2": {"0.5 eV": 56, "0.75 eV": 50, "1 eV": 53, "1.25 eV": 48, "1.5 eV": 42, "2 eV": 32, "3 eV": 27, "5 eV": 10}, "colour_CIELAB": {"L*": 82, "a*": 0, "b*": 1, "C*": 1}, "sunlight_absorbed_by_an_opaque_piece_percent": 35, "daylight_through_a_10_nm_film_percent": 13, "width_of_hyperbolic_range_eV": 0.0, "absorption_of_a_small_sphere_in_water_um2_per_um3": {"400 to 700 nm": 8.9, "700 to 1350 nm": 3.1}, "mean_interband_ε2_from_800_to_2500_nm": 50}, "structure": {"cell": {"a": 4.454, "b": 2.716, "c": 4.95}, "sites": [["Mo", "2e", 0.25, 0, 0.1579], ["Pd", "2f", 0.25, 0.5, 0.6583]], "relaxed_in": "r²SCAN", "starting_structure": "a calculated one from the Alexandria database"}, "ground_state": {"method": "r²SCAN", "program": "dft", "energy_above_hull_meV_per_atom": 73, "magnetic_order": "none"}, "notes_on_the_results": {"notes": ["The free electrons' plasma energy is 5.45 eV (5.0 along a, 7.0 along b and 3.8 along c). The plasmon is given for light polarised along b, where the crystal conducts best. That polarisation's ε₁ first rises through zero at 2.48 eV, but with an ε₂ of 24 that is too damped to count as a plasmon. The lowest zero that is sharp, or has little loss, is the plasmon at 10.48 eV.", "For light polarised along b, the ε₂ of the transitions between bands is already over 1 at 0.3 eV, the lowest energy that is looked at, so no onset is given. A clear window, in which it stays under 1 just above the plasmon, is looked for only where the plasmon lies under 5 eV.", "At 633 nm, by axis, ε is −2.1 + 35i along a, −3.7 + 28i along b and 6.5 + 35i along c. Depending on the polarisation, it reflects 63% along a, 61% along b and 60% along c, a contrast of 3 points.", "The absorption of a small sphere of it in water has no strong, clear peak between 0.5 and 5 eV, but rises to 44 μm² per μm³ by 5 eV. The sphere's plasmon needs ε₁ near −3.5 and a small ε₂.", "From 0.53 eV to 2.27 eV, ε₁ is negative for one polarisation and positive for another, and that is the widest of several such stretches. But to count as hyperbolic it has to be larger in size than ε₂ in both, and no such range is 0.05 eV wide. Within that stretch it comes nearest at 0.80 eV, where ε is 20 + 64i along a, −43 + 50i along b and 7.0 + 56i along c."]}, "run_times": {"this_property": ["r²SCAN single point with independent-particle optics (4 atoms, 924 k-points, 462-point k-mesh for the optics, 73 bands, k·p interpolation between the k-points): 28 s on 4 vCPUs (AMD EPYC)."]}}